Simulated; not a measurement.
{"fragment": "CH3CO", "formula": "C2H3O", "face": "RuAl(110)", "about": "Part of a network of reactions for the thermal atomic layer deposition of RuAl on itself. The slab was cut from the crystal at rev-vdW-DF2's lattice (a = 2.993 Å), and is 6.3 Å thick, with its lowest 50% of atoms held and Al and Ru outermost. In rev-vdW-DF2 its surface energy is 42% above that of the lowest face that was tried, (100), at chemical potentials midway between those of the film's equilibria with its two neighbouring solids. In rev-vdW-DF2's tests of this slab with Cl, CO and an adatom, a finer k-mesh than the energies' moved an energy of adsorption by up to 0.007 eV (0.4%), a wider cell (where the site was the same) by 0.01 eV (0.6%), and more held layers by 0.05 eV (2.7%), where the percentages are of those energies' mean size. The clean slab has no moment in rev-vdW-DF2, but r²SCAN+rVV10 has a magnetic state that is 1 meV an atom lower, which isn't used.", "method": "Plane-wave PAW DFT. rev-vdW-DF2 made the structures and vibrations, from starts that learned potentials proposed, and r²SCAN+rVV10, optB88-vdW and RPBE are single points on those structures. optB88-vdW is close kin to rev-vdW-DF2, so their agreement shows little, and RPBE has no dispersion, so it binds large fragments too weakly. A star marks what is adsorbed. Each fragment is alone in its cell on a clean face, where a film that grows is crowded and rough. Energies are electronic, with no zero-point energy unless they say so. The slab is Al32Ru32, with its lowest 32 atoms held, in a cell of 1.01 nm² by 22.5 Å, with a dipole correction. Its k-mesh is 2×2 shifted for structures and 3×3 for energies, which are extrapolated from a Gaussian smearing of 0.2 eV. Each energy had a search for lower electronic states. rev-vdW-DF2's also tested for a magnet, and the other methods have spin only where it found one. Free molecules and solids were relaxed in rev-vdW-DF2 too, in cells and meshes of their own, and each method has one cutoff for them and the slab. Atoms count as bonded within 1.22 times the sum of their covalent radii plus 0.1 Å, and hollows of different stacking aren't told apart. Wavenumbers are with the slab held still, so by the reduced mass the stretch of a bond to one of its atoms is too low, by up to about half where that atom is much the lighter.", "search": "The learned potential PET-MAD relaxed 112 starts, which were made by docking it at random sites. It then tried 64 changes to the lowest. Another learned potential relaxed 144 more starts. DFT relaxed 3 of the proposed structures.", "known_errors": ["Against 9 binding energies of H, O and small molecules on Ru, Rh and Ir, derived from measurements, the mean absolute error was 0.33 eV (29% of the mean size) in rev-vdW-DF2, 0.49 (43%) in r²SCAN+rVV10, 0.33 (29%) in optB88-vdW and 0.29 (25%) in RPBE. In rev-vdW-DF2, all of them were too strong. RPBE's error is mostly that of NH₃ and two alkanes, which it binds too weakly or not at all. In rev-vdW-DF2, 7 differences between them of over 0.2 eV (0.61 on average) were 25% off, and 100% had the right sign. So rev-vdW-DF2 missed our pass mark (0.2 eV and 25%, with differences under 50% off and 85% right in sign). Trends between faces are barely tested. No measured case had a halogen, a precursor or a large ligand, or was on Mo or a compound.", "A random 75 early fragments were searched again, about three times as hard and from another seed. In rev-vdW-DF2 that found a state over 0.1 eV lower (3% of a mean formation energy) in 6 of them, by at most 0.8 eV. The larger ones among them had had about 50 to 65 starts on PET-MAD, where later ones have 112."], "first_starts_that_became_something_else_on_PET-MAD": {"CHCO* + 2 H*": 2, "CH2CO* + H*": 1}, "formation_energy_eV": {"reaction": "2 CH4(g) + H2O(g) → CH3CO* + 3.5 H2(g)", "rev-vdW-DF2": 1.06, "r²SCAN+rVV10": 1.17, "optB88-vdW": 1.02, "RPBE": 2.11, "range": "1.09 eV, 81% of their mean size (0.15 eV without RPBE)", "signs": "agree"}, "in_rev-vdW-DF2": {"bonded": "C to 2 Ru; O to 1 Al and 1 Ru", "bonds_to_the_slab_Å": {"C5–Ru(s)": [2.02, 2.11], "O6–Al(s)": [1.88], "O6–Ru(s)": [2.25]}, "own_bonds_Å": {"C1–H2": 1.1, "C1–H3": 1.1, "C1–H4": 1.1, "C1–C5": 1.51, "C5–O6": 1.38}, "bader_charge_e": -0.91, "bader_charges_e": {"C1": 0.02, "H2": 0.03, "H3": 0.01, "H4": 0.03, "C5": 0.21, "O6": -1.21}, "work_function_eV": {"clean": 4.91, "with_it": 4.69}, "d_band_centre_of_the_bonded_atoms_when_clean_eV": -0.83, "largest_move_of_a_slab_atom_Å": 0.18, "wavenumbers_cm-1": "114 148 175 240 258 366 404 562 876 954 1064 1087 1332 1404 1414 2918 2977 3035", "poses_and_their_eV_above_it_on_the_structures_mesh": [["C to 2 Ru; O to 1 Al and 1 Ru", 0.0], ["C to 1 Ru; O to 1 Ru", 0.2]], "structure_Å": "C1 0.00 0.00 2.84; H2 -0.61 -0.80 3.30; H3 -0.60 0.91 2.76; H4 0.85 0.20 3.51; C5 0.53 -0.47 1.51; O6 1.11 -1.72 1.59; Ru(s) 1.17 0.77 0.05; Ru(s) -0.55 -1.59 0.07; Al(s) 2.20 -1.79 0.05"}, "run_times": ["a search for a fragment's poses with the learned potential PET-MAD (70 atoms): 521 s on 16 vCPUs (Intel Xeon).", "relaxations with a learned potential, and not DFT (70 atoms): 33 s on one shared H100.", "rev-vdW-DF2 relaxation of a slab, 4 runs (64 to 70 atoms): 22 to 167 s each on 16 vCPUs (AMD EPYC, Intel Xeon).", "rev-vdW-DF2 single point on a slab, with a search for lower electronic states, 3 runs (64 to 70 atoms): 40 to 566 s each on 16 vCPUs (AMD EPYC, Intel Xeon).", "r²SCAN+rVV10 single point on a slab, with a search for lower electronic states, 2 runs (64 to 70 atoms): 60 to 146 s each on 16 vCPUs (AMD EPYC, Intel Xeon).", "optB88-vdW single point on a slab, with a search for lower electronic states, 2 runs (64 to 70 atoms): 26 to 61 s each on 16 vCPUs (AMD EPYC, Intel Xeon).", "RPBE single point on a slab, with a search for lower electronic states, 2 runs (64 to 70 atoms): 22 to 35 s each on 16 vCPUs (Intel Xeon).", "rev-vdW-DF2 force constants of an adsorbate by finite differences in the DFT code (70 atoms): 1,084 s on 16 vCPUs (Intel Xeon)."]}